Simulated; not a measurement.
{"formula": "SrZrTeO6", "space_group": "P-31c", "property": "electronic permittivity and Born charges", "method": {"name": "HSE06 perturbation theory, with the ions held, on the structure from r²SCAN", "program": "dft", "known_error": "In our tests of HSE06 on 19 crystals without moments, the electronic permittivity was typically 2% from the measured one, and at worst 35% too low."}, "notes": ["The indices and the reflectance, at normal incidence, hold well below the gap and above the vibrations, and the polarisability is by Clausius and Mossotti's relation. A single permittivity is a mean over directions, and the single index and the reflectance follow from the mean electronic permittivity. The principal indices are listed lowest first, and the birefringence is their spread.", "Tensors have x along a and y in the plane of a and b, and a Born tensor is that of the atom at its site's listed position, with a row for each direction of the field.", "The structure's stability wasn't tested in HSE06.", "The values leave out spin–orbit coupling.", "The remaining notes are on the crystal's structure and ground state.", "The gap in r²SCAN is typically 20 to 30% too narrow, by our tests."], "values": {"electronic_permittivity": 3.26, "refractive_index": 1.81, "principal_refractive_indices": [1.664, 1.874, 1.874], "birefringence": 0.21, "reflectance_below_the_gap": 0.083, "electronic_polarisability_Å3_per_formula_unit": 13.7, "electronic_permittivity_tensor": [[3.51, 0, 0], [0, 3.51, 0], [0, 0, 2.77]], "born_charges_e": [{"site": "Sr", "mean": 2.67, "tensor": [[2.49, -0.03, 0], [0.03, 2.49, 0], [0, 0, 3.03]]}, {"site": "Zr", "mean": 4.72, "tensor": [[5.64, 0, 0], [0, 5.64, 0], [0, 0, 2.9]]}, {"site": "Te", "mean": 4.82, "tensor": [[5.57, 0, 0], [0, 5.57, 0], [0, 0, 3.33]]}, {"site": "O", "mean": -2.04, "tensor": [[-2.73, -0.55, 0.32], [-0.47, -1.84, -0.33], [0.25, -0.41, -1.54]]}]}, "structure": {"cell": {"a": 5.418, "c": 10.512}, "sites": [["Sr", "2b", 0, 0, 0], ["Zr", "2c", "1/3", "2/3", 0.25], ["Te", "2d", "2/3", "1/3", 0.25], ["O", "12i", 0.0242, 0.3891, 0.6465]], "relaxed_in": "r²SCAN", "starting_structure": "a calculated one from the Alexandria database"}, "ground_state": {"method": "r²SCAN", "program": "dft", "energy_above_hull_meV_per_atom": 21, "magnetic_order": "none"}, "run_times": {"this_property": ["HSE06 single point (18 atoms, 12 k-points): 12 s on 16 vCPUs (Intel Xeon).", "HSE06 DFPT permittivity and Born charges with their ground state (18 atoms, 12 k-points, further k-points of its own for the field's response): 77 s on 16 vCPUs (Intel Xeon).", "Together these used 24 vCPU-minutes."]}}